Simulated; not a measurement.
{"series": "Nb on Zn in MgZnO₂", "what_changes": "the dopant's concentration, and with it the shape of its ordered array", "about": "These values are gathered from the members' own records, and the series may have further members that aren't given here. A pair of members is compared in the methods that have both. The methods disagree on it if two put it in opposite orders, each by more than any stated margin, and it's otherwise too close to tell if one is within that margin. Signs are counted likewise. A percentage is null where the mean size is within the margin. Agreement between methods doesn't show that they're right.", "quantities": [{"quantity": "free electrons for each dopant, with holes negative", "methods_and_checks": ["Plane-wave PAW calculations in VASP 6.6.1 (our patched build) of ordered supercells with the undoped lattice, on r²SCAN's structures (with rVV10 in a layered host), with no spin–orbit coupling. Our own script unfolds their bands onto the host's."], "members": [{"member": "3.12% of the Zn sites (6.6×10²⁰ cm⁻³)", "note": "In r²SCAN, TASK and LAK it has a moment.", "r²SCAN": 1.0, "TASK": 1.0, "LAK": 1.0}, {"member": "6.25% of the Zn sites (1.3×10²¹ cm⁻³)", "note": "In HSE06, r²SCAN, TASK and LAK it has a moment.", "HSE06": 1.0, "r²SCAN": 1.0, "TASK": 1.0, "LAK": 1.0}, {"member": "12.5% of the Zn sites (2.6×10²¹ cm⁻³)", "note": "Here the host is distorted throughout the cell, which changes its bands too. Another site or form lies close, and the other methods might prefer it. In HSE06, r²SCAN, TASK and LAK it has a moment. In HSE06, r²SCAN, TASK and LAK a band edge isn't well defined.", "HSE06": 0.0, "r²SCAN": 0.0, "TASK": 0.0, "LAK": 0.0}], "agreement": {"margin": 0.15, "all methods": {"on_each_member's_sign": {"agree": 2, "disagree": 0, "too_close_to_tell": 1}, "on_each_pair's_order": {"agree": 2, "disagree": 0, "too_close_to_tell": 1}}, "TASK against r²SCAN": {"on_each_member's_sign": {"agree": 2, "disagree": 0, "too_close_to_tell": 1}, "on_each_pair's_order": {"agree": 2, "disagree": 0, "too_close_to_tell": 1}, "mean_difference": 0.0, "mean_absolute_difference_as_percent_of_the_mean_size": 0.0, "mean_absolute_difference_in_changes_between_members_as_percent_of_their_mean_size": 0.0}, "LAK against r²SCAN": {"on_each_member's_sign": {"agree": 2, "disagree": 0, "too_close_to_tell": 1}, "on_each_pair's_order": {"agree": 2, "disagree": 0, "too_close_to_tell": 1}, "mean_difference": 0.0, "mean_absolute_difference_as_percent_of_the_mean_size": 0.0, "mean_absolute_difference_in_changes_between_members_as_percent_of_their_mean_size": 0.0}, "HSE06 against r²SCAN": {"on_each_member's_sign": {"agree": 1, "disagree": 0, "too_close_to_tell": 1}, "on_each_pair's_order": {"agree": 1, "disagree": 0}, "mean_difference": 0.0, "mean_absolute_difference_as_percent_of_the_mean_size": 0.0, "mean_absolute_difference_in_changes_between_members_as_percent_of_their_mean_size": 0.0}}}, {"quantity": "the change in the gap between the host's band edges, at the undoped lattice, in eV", "methods_and_checks": ["Plane-wave PAW calculations in VASP 6.6.1 (our patched build) of ordered supercells with the undoped lattice, on r²SCAN's structures (with rVV10 in a layered host), with no spin–orbit coupling. Our own script unfolds their bands onto the host's. None of these functionals has the carriers' dynamical screening, which narrows a real doped crystal's gap, and only the hybrid has part of their exchange. The gap's narrowing by carriers missed our check: for Si in β-Ga₂O₃ and Zn in GaAs, HSE06 gave only about 12% of that inferred from measurements, and the meta-GGAs about 5%. For 11 isovalent dopants in tetrahedral hosts and In₂O₃, HSE06's change of gap, with the lattice free, always had the measured sign, and a median error of 0.02 eV, or 18% (15 to 34% in the meta-GGAs). It missed our check on the differences between one host's dopants. The array's shape matters. For 147 dopants in two shapes of cell, scaled to one concentration, r²SCAN's change of gap differed by a median of 0.012 eV (28% of it), and for one in ten by over 0.04 eV, or more than its own size. The edges are the host's own, at Γ and at Γ, and each is the mean of any states that the dopant splits, at one k-point of the cell. Its own states, a split-off one or another valley may lie further into the gap."], "members": [{"member": "3.12% of the Zn sites (6.6×10²⁰ cm⁻³)", "note": "In r²SCAN, TASK and LAK it has a moment.", "r²SCAN": -0.002, "TASK": -0.042, "LAK": 0.004}, {"member": "6.25% of the Zn sites (1.3×10²¹ cm⁻³)", "note": "In HSE06, r²SCAN, TASK and LAK it has a moment.", "HSE06": -0.105, "r²SCAN": 0.028, "TASK": -0.045, "LAK": 0.045}, {"member": "12.5% of the Zn sites (2.6×10²¹ cm⁻³)", "note": "Here the host is distorted throughout the cell, which changes its bands too. Another site or form lies close, and the other methods might prefer it. In HSE06, r²SCAN, TASK and LAK it has a moment. In HSE06, r²SCAN, TASK and LAK a band edge isn't well defined."}], "agreement": {"margin": 0.01, "all methods": {"on_each_member's_sign": {"agree": 0, "disagree": 1, "too_close_to_tell": 1}, "on_each_pair's_order": {"agree": 0, "disagree": 0, "too_close_to_tell": 1}}, "TASK against r²SCAN": {"on_each_member's_sign": {"agree": 0, "disagree": 1, "too_close_to_tell": 1}, "on_each_pair's_order": {"agree": 0, "disagree": 0, "too_close_to_tell": 1}, "mean_difference": -0.0565, "mean_absolute_difference_as_percent_of_the_mean_size": 376.7, "mean_absolute_difference_in_changes_between_members_as_percent_of_their_mean_size": 110.0}, "LAK against r²SCAN": {"on_each_member's_sign": {"agree": 1, "disagree": 0, "too_close_to_tell": 1}, "on_each_pair's_order": {"agree": 1, "disagree": 0}, "mean_difference": 0.0115, "mean_absolute_difference_as_percent_of_the_mean_size": 76.7, "mean_absolute_difference_in_changes_between_members_as_percent_of_their_mean_size": 36.7}}}, {"quantity": "the change in the gap once the lattice is free, in eV", "methods_and_checks": ["Plane-wave PAW calculations in VASP 6.6.1 (our patched build) of ordered supercells with the undoped lattice, on r²SCAN's structures (with rVV10 in a layered host), with no spin–orbit coupling. Our own script unfolds their bands onto the host's. None of these functionals has the carriers' dynamical screening, which narrows a real doped crystal's gap, and only the hybrid has part of their exchange. The gap's narrowing by carriers missed our check: for Si in β-Ga₂O₃ and Zn in GaAs, HSE06 gave only about 12% of that inferred from measurements, and the meta-GGAs about 5%. For 11 isovalent dopants in tetrahedral hosts and In₂O₃, HSE06's change of gap, with the lattice free, always had the measured sign, and a median error of 0.02 eV, or 18% (15 to 34% in the meta-GGAs). It missed our check on the differences between one host's dopants. The array's shape matters. For 147 dopants in two shapes of cell, scaled to one concentration, r²SCAN's change of gap differed by a median of 0.012 eV (28% of it), and for one in ten by over 0.04 eV, or more than its own size. The edges are the host's own, at Γ and at Γ, and each is the mean of any states that the dopant splits, at one k-point of the cell. Its own states, a split-off one or another valley may lie further into the gap. To that is added the undoped host's change of gap, in r²SCAN, under the strain that would free the doped cell."], "members": [{"member": "3.12% of the Zn sites (6.6×10²⁰ cm⁻³)", "note": "In r²SCAN, TASK and LAK it has a moment.", "r²SCAN": -0.014, "TASK": -0.055, "LAK": -0.008}, {"member": "6.25% of the Zn sites (1.3×10²¹ cm⁻³)", "note": "In HSE06, r²SCAN, TASK and LAK it has a moment.", "HSE06": -0.13, "r²SCAN": 0.003, "TASK": -0.07, "LAK": 0.02}, {"member": "12.5% of the Zn sites (2.6×10²¹ cm⁻³)", "note": "Here the host is distorted throughout the cell, which changes its bands too. Another site or form lies close, and the other methods might prefer it. In HSE06, r²SCAN, TASK and LAK it has a moment. In HSE06, r²SCAN, TASK and LAK a band edge isn't well defined."}], "agreement": {"margin": 0.01, "all methods": {"on_each_member's_sign": {"agree": 0, "disagree": 1, "too_close_to_tell": 1}, "on_each_pair's_order": {"agree": 0, "disagree": 1}}, "TASK against r²SCAN": {"on_each_member's_sign": {"agree": 1, "disagree": 0, "too_close_to_tell": 1}, "on_each_pair's_order": {"agree": 0, "disagree": 1}, "mean_difference": -0.057, "mean_absolute_difference_as_percent_of_the_mean_size": null, "mean_absolute_difference_in_changes_between_members_as_percent_of_their_mean_size": 188.2}, "LAK against r²SCAN": {"on_each_member's_sign": {"agree": 0, "disagree": 0, "too_close_to_tell": 2}, "on_each_pair's_order": {"agree": 1, "disagree": 0}, "mean_difference": 0.0115, "mean_absolute_difference_as_percent_of_the_mean_size": null, "mean_absolute_difference_in_changes_between_members_as_percent_of_their_mean_size": 64.7}}}, {"quantity": "the Fermi level's depth into the conduction band, in eV", "methods_and_checks": ["Plane-wave PAW calculations in VASP 6.6.1 (our patched build) of ordered supercells with the undoped lattice, on r²SCAN's structures (with rVV10 in a layered host), with no spin–orbit coupling. Our own script unfolds their bands onto the host's. The rise of the absorption edge, or of the Fermi level over the valence edge, missed our check: for 10 donors in oxides and GaN, HSE06's was always above the measured one, by a median of 0.24 eV, or 82%, and the meta-GGAs' by 0.23 to 0.29 eV. It had the right order in 39 of the 41 pairs of one lab's samples that differ by over 0.05 eV. Between two shapes of cell, for 120 donors and acceptors in r²SCAN, the dopant's effect on the Fermi level differed by a median of 0.006 eV (2% of its depth), and for one in ten by over 0.04 eV (9%). Its effect on the mass differed by under 4% of the mass for nine in ten."], "members": [{"member": "3.12% of the Zn sites (6.6×10²⁰ cm⁻³)", "note": "In r²SCAN, TASK and LAK it has a moment.", "r²SCAN": 0.733, "TASK": 0.664, "LAK": 0.723}, {"member": "6.25% of the Zn sites (1.3×10²¹ cm⁻³)", "note": "In HSE06, r²SCAN, TASK and LAK it has a moment.", "HSE06": 1.089, "r²SCAN": 1.046, "TASK": 0.957, "LAK": 1.033}], "agreement": {"margin": 0.03, "all methods": {"on_each_member's_sign": {"agree": 2, "disagree": 0}, "on_each_pair's_order": {"agree": 1, "disagree": 0}}, "TASK against r²SCAN": {"on_each_member's_sign": {"agree": 2, "disagree": 0}, "on_each_pair's_order": {"agree": 1, "disagree": 0}, "mean_difference": -0.079, "mean_absolute_difference_as_percent_of_the_mean_size": 8.9, "mean_absolute_difference_in_changes_between_members_as_percent_of_their_mean_size": 6.4}, "LAK against r²SCAN": {"on_each_member's_sign": {"agree": 2, "disagree": 0}, "on_each_pair's_order": {"agree": 1, "disagree": 0}, "mean_difference": -0.0115, "mean_absolute_difference_as_percent_of_the_mean_size": 1.3, "mean_absolute_difference_in_changes_between_members_as_percent_of_their_mean_size": 1.0}}}, {"quantity": "the electrons' optical mass, in free electron masses", "methods_and_checks": ["Plane-wave PAW calculations in VASP 6.6.1 (our patched build) of ordered supercells with the undoped lattice, on r²SCAN's structures (with rVV10 in a layered host), with no spin–orbit coupling. Our own script unfolds their bands onto the host's. The masses missed our check against measured plasma energies: for 10 pairs of host and dopant, HSE06's median error was 32%, and the meta-GGAs' 19 to 34%. In HSE06, Mo in In₂O₃ got no mass, and counts as a miss. P in Ge was within 1%, Sn in In₂O₃ about 10% too light, C in GaAs 45% too heavy, and Nb in SrTiO₃ 65% too light. Two labs' masses for Al in ZnO themselves differ by a factor of 1.8. Between two shapes of cell, for 120 donors and acceptors in r²SCAN, the dopant's effect on the Fermi level differed by a median of 0.006 eV (2% of its depth), and for one in ten by over 0.04 eV (9%). Its effect on the mass differed by under 4% of the mass for nine in ten."], "members": [{"member": "3.12% of the Zn sites (6.6×10²⁰ cm⁻³)", "note": "In r²SCAN, TASK and LAK it has a moment.", "r²SCAN": 0.447, "TASK": 0.472, "LAK": 0.449}, {"member": "6.25% of the Zn sites (1.3×10²¹ cm⁻³)", "note": "In HSE06, r²SCAN, TASK and LAK it has a moment.", "HSE06": 0.49, "r²SCAN": 0.523, "TASK": 0.548, "LAK": 0.523}], "agreement": {"margin": 0.04, "all methods": {"on_each_member's_sign": {"agree": 2, "disagree": 0}, "on_each_pair's_order": {"agree": 1, "disagree": 0}}, "TASK against r²SCAN": {"on_each_member's_sign": {"agree": 2, "disagree": 0}, "on_each_pair's_order": {"agree": 1, "disagree": 0}, "mean_difference": 0.025, "mean_absolute_difference_as_percent_of_the_mean_size": 5.2, "mean_absolute_difference_in_changes_between_members_as_percent_of_their_mean_size": 0.0}, "LAK against r²SCAN": {"on_each_member's_sign": {"agree": 2, "disagree": 0}, "on_each_pair's_order": {"agree": 1, "disagree": 0}, "mean_difference": 0.001, "mean_absolute_difference_as_percent_of_the_mean_size": 0.2, "mean_absolute_difference_in_changes_between_members_as_percent_of_their_mean_size": 2.6}}}, {"quantity": "the electrons' optical mass over that of the undoped host's rigid bands with as many, less one, in %", "methods_and_checks": ["Plane-wave PAW calculations in VASP 6.6.1 (our patched build) of ordered supercells with the undoped lattice, on r²SCAN's structures (with rVV10 in a layered host), with no spin–orbit coupling. Our own script unfolds their bands onto the host's. Between two shapes of cell, for 120 donors and acceptors in r²SCAN, the dopant's effect on the Fermi level differed by a median of 0.006 eV (2% of its depth), and for one in ten by over 0.04 eV (9%). Its effect on the mass differed by under 4% of the mass for nine in ten."], "members": [{"member": "3.12% of the Zn sites (6.6×10²⁰ cm⁻³)", "note": "In r²SCAN, TASK and LAK it has a moment.", "r²SCAN": 2.0, "TASK": 3.0, "LAK": 2.0}, {"member": "6.25% of the Zn sites (1.3×10²¹ cm⁻³)", "note": "In HSE06, r²SCAN, TASK and LAK it has a moment.", "HSE06": 1.0, "r²SCAN": 3.0, "TASK": 6.0, "LAK": 4.0}], "agreement": {"margin": 8.0, "all methods": {"on_each_member's_sign": {"agree": 0, "disagree": 0, "too_close_to_tell": 2}, "on_each_pair's_order": {"agree": 0, "disagree": 0, "too_close_to_tell": 1}}, "TASK against r²SCAN": {"on_each_member's_sign": {"agree": 0, "disagree": 0, "too_close_to_tell": 2}, "on_each_pair's_order": {"agree": 0, "disagree": 0, "too_close_to_tell": 1}, "mean_difference": 2.0, "mean_absolute_difference_as_percent_of_the_mean_size": null, "mean_absolute_difference_in_changes_between_members_as_percent_of_their_mean_size": null}, "LAK against r²SCAN": {"on_each_member's_sign": {"agree": 0, "disagree": 0, "too_close_to_tell": 2}, "on_each_pair's_order": {"agree": 0, "disagree": 0, "too_close_to_tell": 1}, "mean_difference": 0.5, "mean_absolute_difference_as_percent_of_the_mean_size": null, "mean_absolute_difference_in_changes_between_members_as_percent_of_their_mean_size": null}}}, {"quantity": "the rise of the vertical absorption edge with electrons, at the undoped lattice, in eV", "methods_and_checks": ["Plane-wave PAW calculations in VASP 6.6.1 (our patched build) of ordered supercells with the undoped lattice, on r²SCAN's structures (with rVV10 in a layered host), with no spin–orbit coupling. Our own script unfolds their bands onto the host's. None of these functionals has the carriers' dynamical screening, which narrows a real doped crystal's gap, and only the hybrid has part of their exchange. The rise of the absorption edge, or of the Fermi level over the valence edge, missed our check: for 10 donors in oxides and GaN, HSE06's was always above the measured one, by a median of 0.24 eV, or 82%, and the meta-GGAs' by 0.23 to 0.29 eV. It had the right order in 39 of the 41 pairs of one lab's samples that differ by over 0.05 eV."], "members": [{"member": "3.12% of the Zn sites (6.6×10²⁰ cm⁻³)", "note": "In r²SCAN, TASK and LAK it has a moment.", "r²SCAN": 0.736, "TASK": 0.626, "LAK": 0.73}, {"member": "6.25% of the Zn sites (1.3×10²¹ cm⁻³)", "note": "In HSE06, r²SCAN, TASK and LAK it has a moment.", "HSE06": 0.995, "r²SCAN": 1.082, "TASK": 0.918, "LAK": 1.084}], "agreement": {"margin": 0.03, "all methods": {"on_each_member's_sign": {"agree": 2, "disagree": 0}, "on_each_pair's_order": {"agree": 1, "disagree": 0}}, "TASK against r²SCAN": {"on_each_member's_sign": {"agree": 2, "disagree": 0}, "on_each_pair's_order": {"agree": 1, "disagree": 0}, "mean_difference": -0.137, "mean_absolute_difference_as_percent_of_the_mean_size": 15.1, "mean_absolute_difference_in_changes_between_members_as_percent_of_their_mean_size": 15.6}, "LAK against r²SCAN": {"on_each_member's_sign": {"agree": 2, "disagree": 0}, "on_each_pair's_order": {"agree": 1, "disagree": 0}, "mean_difference": -0.002, "mean_absolute_difference_as_percent_of_the_mean_size": 0.4, "mean_absolute_difference_in_changes_between_members_as_percent_of_their_mean_size": 2.3}}}, {"quantity": "the lattice's mean linear strain over the dopants' density, in Å³", "methods_and_checks": ["r²SCAN in VASP 6.6.1 (our patched build): the stress of an ordered supercell, relaxed at the undoped lattice, over the host's stiffness. Against measured lattices, for 17 dopants in Si, Ge, diamond, GaAs, GaSb and two oxides, the median error in the strain over the dopants' density was 0.25 Å³, or 9%, with every sign right, which passed our check. In those oxides, Nb's in SrTiO₃ was 1% too large, and Sn's in In₂O₃ 37% too small. It has no layered host."], "members": [{"member": "3.12% of the Zn sites (6.6×10²⁰ cm⁻³)", "note": "In r²SCAN, TASK and LAK it has a moment.", "r²SCAN": 3.13}, {"member": "6.25% of the Zn sites (1.3×10²¹ cm⁻³)", "note": "In HSE06, r²SCAN, TASK and LAK it has a moment.", "r²SCAN": 3.07}, {"member": "12.5% of the Zn sites (2.6×10²¹ cm⁻³)", "note": "Here the host is distorted throughout the cell, which changes its bands too. Another site or form lies close, and the other methods might prefer it. In HSE06, r²SCAN, TASK and LAK it has a moment. In HSE06, r²SCAN, TASK and LAK a band edge isn't well defined.", "r²SCAN": 4.14}]}]}